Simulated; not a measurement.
{"formula": "NbMo3Fe8", "space_group": "P3m1", "property": "electric field gradients and quadrupole couplings", "method": {"name": "r²SCAN", "program": "dft", "known_error": "In our tests on 74 crystals, none a known magnet or with a U, 83 quadrupole couplings lay typically 10% from the measured ones, but small ones can be far off, and in four salts with nearly degenerate d orbitals Fe's Mössbauer splittings were mostly 1.6 to 3 times too large."}, "notes": ["The gradients are for atoms at rest. Vzz is the tensor's principal value of largest size. A coupling is the size of eQVzz/h, for the isotope's tabulated quadrupole moment Q (Stone, IAEA, INDC(NDS)-0833, 2021). A site's number counts its element's sites in the structure's order.", "The gradients are those of the magnetic state, whose order, uneven filling of the orbitals or slight distortion can give a site a gradient or an asymmetry that the structure's symmetry forbids. Where it makes a site's atoms differ, the largest is given. An NQR line leaves out the hyperfine field of that order, which would split it.", "The remaining notes are on the crystal's structure and ground state.", "r²SCAN puts the magnetic metals Cr, Fe and Co too low in energy beside many of their compounds, so one that has been made can seem unstable, most of all where that element is among its competing phases.", "r²SCAN can give a metal moments that are too large, or that the real one lacks, and can choose the wrong order."], "values": {"sites": {"Nb": {"Vzz_1e21_V_per_m2": -0.19, "asymmetry": 0.0, "Vzz_axis": "along c (towards a neighbouring Mo)", "isotope": "93Nb", "quadrupole_coupling_size_MHz": 1.47, "highest_NQR_line_MHz": 0.245}, "Mo1": {"Vzz_1e21_V_per_m2": -1.26, "asymmetry": 0.0, "isotope": "95Mo", "quadrupole_coupling_size_MHz": 0.668, "highest_NQR_line_MHz": 0.2}, "Mo2": {"Vzz_1e21_V_per_m2": -1.08, "asymmetry": 0.0, "isotope": "95Mo", "quadrupole_coupling_size_MHz": 0.576, "highest_NQR_line_MHz": 0.173}, "Mo3": {"Vzz_1e21_V_per_m2": -0.17, "asymmetry": 0.0, "isotope": "95Mo", "quadrupole_coupling_size_MHz": 0.088, "highest_NQR_line_MHz": 0.026}, "Fe1": {"Vzz_1e21_V_per_m2": -5.04, "asymmetry": 0.0}, "Fe2": {"Vzz_1e21_V_per_m2": -4.79, "asymmetry": 0.0}, "Fe3": {"Vzz_1e21_V_per_m2": -3.71, "asymmetry": 0.36}, "Fe4": {"Vzz_1e21_V_per_m2": -3.73, "asymmetry": 0.15}}}, "structure": {"cell": {"a": 4.825, "c": 7.876}, "sites": [["Nb", "1a", 0, 0, 0], ["Mo", "1a", 0, 0, 0.3844], ["Mo", "1b", "1/3", "2/3", 0.4991], ["Mo", "1b", "1/3", "2/3", 0.8741], ["Fe", "1c", "2/3", "1/3", 0.4387], ["Fe", "1c", "2/3", "1/3", 0.938], ["Fe", "3d", 0.4972, 0.5028, 0.1905], ["Fe", "3d", 0.8358, 0.1642, 0.6875]], "relaxed_in": "r²SCAN", "starting_structure": "a calculated one from the Alexandria database"}, "ground_state": {"method": "r²SCAN", "program": "dft", "energy_above_hull_meV_per_atom": 120, "magnetic_order": "ferromagnetic"}, "notes_on_the_results": {"notes": ["By Löwdin's projections, Nb's d orbitals hold 4.40 electrons, and dxy + dx²−y² − (dxz + dyz)/2 − dz² is −0.01, with z along the axis of Vzz. These counts move charge from anions to cations, so they compare only between sites with like neighbours, and to about 0.03 electron. A positive imbalance makes Vzz more positive, but uneven p orbitals, which aren't counted, often outweigh it.", "At Mo1, Mo2, Mo3, Fe1, Fe2, Fe3 and Fe4, a coarser mesh of k-points may change the gradient by up to a quarter, or by 0.04 × 10²¹ V/m² where it is small."]}, "run_times": {"this_property": ["r²SCAN single point with electric field gradients, 2 runs (12 atoms, spin-polarised): 51 s (700 k-points) and 85 s (1,352 k-points) on 16 vCPUs (AMD EPYC).", "r²SCAN single point (12 atoms, 800 k-points, spin-polarised): 58 s on 16 vCPUs (AMD EPYC).", "Together these used 52 vCPU-minutes."]}}